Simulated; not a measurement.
{"material": "amorphous SiO₂/largely crystalline HfO₂ with an oxide layer of 75% In and 25% Ta", "family": "dipole layers between amorphous silica and largely crystalline hafnia", "design": {"dopant": "Ta", "codopant": "In", "share": 75}, "added_cations_1e14_per_cm2": {"In": 5.44, "Ta": 1.81}, "method": "Learned potentials made this structure. NEP89 quenched the two films, and PET-MAD relaxed them, and then, with every mass set to 25 u, melted the middle of the stack at 5000 K, held it at 3200 K for 4.5 ps, cooled it to 1400 K in 9 ps and then to 100 K, and relaxed it. r²SCAN at 500 eV (PAW, Γ point, dipole correction) then relaxed it for up to 12 steps, towards 0.12 eV/Å. Atoms tagged 0 stayed where the potentials put them, and those tagged 2 moved as one body. The undoped stacks' and crystalline oxides' values were calculated beforehand in the DFT code, with the same PAW files. A threshold shift is the vacuum step of a blank, which is the same stack with a layer of HfO₂, less this stack's.", "check_against_measurements": "This method missed its check: for six elements, differences between mean shifts were 0.32 V off, where 0.25 was allowed and predicting no change gives 0.44. That supports a large change's direction, and not its size. The other quantities are unchecked. No measured shift was compared for In.", "limits": "There is no silicon channel, gate metal or fixed charge, and the layer was put at the interface by hand. The potentials have no explicit long-range electrostatics. PET-MAD's energies favour large dipoles more than r²SCAN's do, so it probably exaggerates differences between layers. The slab's free faces can set its gap. The melt's height is fixed by an assumed volume for each oxide, which the added thickness mostly repeats.", "note": "This is one small glass. Its step scatters from glass to glass by 0.6 to 1.2 V, depending on the layer, so only the mean of many is a prediction. A state's shares are as the DFT code divides it among the atoms, and another division would give other shares.", "zero_of_the_shifts": "The blank only adds HfO₂ to HfO₂, which should shift nothing, yet its vacuum step lies 0.26 ± 0.05 V from that of the stack with no layer, for an unknown cause. So the zero of these shifts is unsure by about that much, and those from the blank were mostly more negative than the measured ones. This layer's mean shift is negative from the blank and positive from the stack with no layer, so the calculation doesn't show which way it moves a threshold.", "threshold_shift_of_all_cells_V": {"mean": -0.159, "standard_error": 0.066, "cells": 127, "mean_from_the_stack_with_no_layer": 0.106}, "r2SCAN": {"vacuum_step_hafnia_less_silica_eV": -1.294, "slab_gap_eV": 3.51, "highest_filled_state_shares": {"O": 0.94, "Si": 0.0, "Hf": 0.03, "In": 0.03, "Ta": 0.0}, "lowest_empty_state_shares": {"O": 0.52, "Si": 0.01, "Hf": 0.08, "In": 0.35, "Ta": 0.04}, "threshold_shift_V": 0.028, "largest_force_left_eV_per_angstrom": 0.095, "dopants": {"In": {"effective_coordination_number": 5.0, "oxygen_bond_angstrom": 2.133, "share_of_its_oxygens_on_Si": 0.11, "share_of_its_oxygens_on_Hf": 0.85}, "Ta": {"effective_coordination_number": 4.99, "oxygen_bond_angstrom": 1.943, "share_of_its_oxygens_on_Si": 0.55, "share_of_its_oxygens_on_Hf": 0.36}}, "Si_O_Si_bridges": 42, "oxygens_on_one_Si": 12, "O_O_bonds": 0}, "structure_from_the_learned_potentials": {"cell_angstrom": [10.5, 10.5, 29.0], "elements": "O O Si O O O O O O Si Si O Si Si Si O O O Si O O O Si O O O Si Si O O Si O O O Si O Si O O Si O O O O O Si O Si O Si Si O O Si Si Si O O O O O Si O O O O Si Si O O O O Hf O O Hf Hf O O Hf O O O Hf O O O O O O O O O Hf O O O Hf Hf O O Hf O Hf O O Hf O Hf O Hf O O O Hf O Hf Hf O O O O O Hf Hf O Hf Hf Hf Hf O O O O O O Hf O O O O Hf O O O O O In In In O O O O O In O In In O Ta Ta O O O O", "tags": "0111101110000010111110111110000101101110001000100110001101101110110101012112212111112221121122221122211112222121211112222211211211111122112222221111111111111111111111", "positions_angstrom": [[4.499, 5.243, 7.956], [1.666, 2.284, 9.733], [6.695, 3.984, 11.165], [8.549, 8.169, 13.801], [2.856, 5.182, 12.822], [5.368, 9.921, 7.786], [5.367, 0.952, 12.406], [7.576, 10.149, 12.002], [10.322, 6.077, 10.192], [0.792, 3.009, 8.606], [7.914, 2.068, 6.332], [8.447, 5.785, 8.465], [2.76, 0.124, 5.592], [0.438, 2.083, 5.821], [9.184, 5.011, 9.737], [2.792, 8.955, 5.178], [0.47, 5.12, 18.087], [0.993, 8.551, 10.196], [9.229, 7.547, 15.15], [5.3, 7.536, 12.922], [3.336, 9.704, 9.482], [0.823, 3.657, 5.437], [4.815, 7.848, 11.399], [6.199, 0.917, 9.827], [9.068, 8.17, 11.218], [7.198, 2.122, 18.088], [1.796, 1.777, 11.274], [3.788, 9.513, 7.979], [1.086, 4.467, 7.887], [6.609, 2.054, 5.327], [2.963, 7.455, 6.009], [5.123, 6.668, 10.297], [4.731, 3.863, 5.702], [7.154, 2.704, 11.974], [4.771, 5.256, 9.534], [4.02, 1.155, 5.173], [3.64, 4.15, 11.84], [0.697, 7.17, 12.365], [5.551, 9.169, 10.882], [8.201, 5.135, 7.008], [9.337, 1.757, 5.579], [6.716, 5.608, 6.439], [0.402, 1.987, 12.072], [8.079, 3.522, 7.036], [2.84, 0.066, 7.211], [6.01, 0.874, 8.201], [6.01, 4.19, 9.702], [5.057, 2.26, 5.859], [9.622, 5.495, 6.238], [10.197, 1.103, 13.262], [6.178, 0.112, 11.281], [3.342, 8.028, 7.486], [1.396, 0.926, 5.131], [5.08, 5.308, 6.427], [2.367, 9.279, 10.673], [4.636, 7.622, 14.428], [7.493, 1.018, 7.522], [2.107, 0.189, 11.426], [8.098, 4.852, 10.973], [1.676, 6.366, 6.026], [3.464, 4.683, 10.308], [8.736, 9.145, 12.48], [9.882, 3.56, 9.383], [4.261, 6.503, 5.628], [3.215, 8.159, 11.484], [0.659, 1.161, 14.559], [0.707, 5.04, 6.375], [0.004, 7.491, 10.931], [0.707, 1.94, 7.403], [7.476, 4.734, 18.051], [5.08, 1.998, 7.472], [10.031, 10.058, 12.805], [9.146, 4.612, 22.33], [1.961, 3.345, 16.455], [9.727, 3.328, 16.178], [3.895, 2.026, 23.435], [7.395, 2.026, 23.437], [3.841, 4.911, 18.227], [5.644, 5.975, 23.81], [0.94, 1.503, 16.435], [5.087, 6.222, 15.175], [5.662, 4.795, 20.098], [2.103, 5.247, 20.13], [5.664, 3.387, 18.5], [0.391, 8.749, 22.054], [9.147, 3.17, 23.859], [3.894, 8.748, 22.051], [7.0, 3.995, 14.423], [2.479, 0.195, 16.45], [3.898, 6.026, 21.851], [5.603, 10.02, 20.232], [9.182, 10.037, 20.166], [7.389, 8.747, 22.052], [9.139, 9.861, 22.337], [7.392, 6.028, 21.851], [9.14, 0.726, 23.809], [2.337, 2.346, 20.138], [9.34, 9.033, 18.308], [5.642, 9.865, 22.34], [7.399, 3.498, 22.043], [2.144, 3.168, 23.853], [0.185, 6.265, 19.719], [5.758, 7.341, 20.092], [6.726, 5.543, 16.193], [9.131, 4.938, 20.16], [0.395, 6.029, 21.85], [5.647, 4.614, 22.328], [5.643, 0.73, 23.816], [0.391, 7.272, 23.44], [5.653, 2.055, 20.077], [3.893, 7.272, 23.44], [3.895, 2.367, 18.156], [9.139, 8.416, 23.864], [4.427, 10.258, 18.032], [5.652, 8.698, 18.581], [8.889, 7.344, 19.394], [7.389, 0.859, 19.713], [0.393, 2.025, 23.434], [2.142, 5.973, 23.806], [3.897, 3.497, 22.041], [2.143, 0.726, 23.807], [0.391, 0.778, 21.85], [7.389, 9.772, 18.311], [7.346, 6.093, 19.621], [7.389, 7.272, 23.441], [0.286, 4.754, 13.989], [4.022, 6.196, 19.731], [2.142, 9.86, 22.335], [0.412, 4.99, 16.052], [3.94, 1.004, 19.747], [3.676, 7.797, 18.594], [2.222, 10.203, 20.018], [0.312, 7.113, 15.097], [9.015, 2.082, 19.955], [3.9, 0.778, 21.852], [2.142, 8.415, 23.862], [2.238, 3.643, 18.643], [8.805, 1.76, 13.691], [7.39, 0.778, 21.853], [0.395, 3.498, 22.039], [5.64, 8.419, 23.869], [2.146, 4.612, 22.328], [9.143, 5.975, 23.808], [5.645, 3.172, 23.855], [0.217, 10.495, 17.774], [9.028, 8.487, 16.417], [4.255, 3.002, 14.161], [3.764, 4.314, 15.655], [9.033, 3.311, 18.299], [4.521, 0.236, 15.97], [0.535, 2.477, 18.281], [0.696, 7.952, 18.694], [5.56, 3.955, 16.545], [8.632, 6.022, 15.516], [2.244, 5.656, 15.542], [8.977, 3.73, 14.07], [6.046, 1.223, 15.097], [0.396, 1.064, 19.825], [2.23, 9.263, 18.093], [2.981, 2.68, 11.891], [5.932, 2.399, 13.653], [1.692, 6.385, 13.732], [3.019, 7.664, 14.129], [5.282, 4.246, 12.12], [6.513, 6.989, 17.675], [5.034, 8.827, 15.403]]}, "structure_after_r2SCAN": {"cell_angstrom": [10.5, 10.5, 29.0], "elements": "O O Si O O O O O O Si Si O Si Si Si O O O Si O O O Si O O O Si Si O O Si O O O Si O Si O O Si O O O O O Si O Si O Si Si O O Si Si Si O O O O O Si O O O O Si Si O O O O Hf O O Hf Hf O O Hf O O O Hf O O O O O O O O O Hf O O O Hf Hf O O Hf O Hf O O Hf O Hf O Hf O O O Hf O Hf Hf O O O O O Hf Hf O Hf Hf Hf Hf O O O O O O Hf O O O O Hf O O O O O In In In O O O O O In O In In O Ta Ta O O O O", "tags": "0111101110000010111110111110000101101110001000100110001101101110110101012112212111112221121122221122211112222121211112222211211211111122112222221111111111111111111111", "positions_angstrom": [[4.499, 5.243, 7.956], [1.694, 2.303, 9.729], [6.807, 3.977, 11.142], [8.671, 8.083, 13.747], [3.024, 5.142, 12.827], [5.368, 9.921, 7.786], [5.512, 0.925, 12.38], [7.676, 10.066, 11.946], [10.426, 6.042, 10.104], [0.792, 3.009, 8.606], [7.914, 2.068, 6.332], [8.447, 5.785, 8.465], [2.76, 0.124, 5.592], [0.438, 2.083, 5.821], [9.228, 5.02, 9.711], [2.792, 8.955, 5.178], [0.632, 4.91, 18.008], [1.088, 8.515, 10.191], [9.374, 7.441, 15.077], [5.434, 7.457, 12.866], [3.387, 9.709, 9.49], [0.823, 3.657, 5.437], [4.898, 7.82, 11.372], [6.238, 0.908, 9.819], [9.162, 8.07, 11.172], [7.396, 1.915, 17.989], [1.857, 1.77, 11.258], [3.788, 9.513, 7.979], [1.086, 4.467, 7.887], [6.609, 2.054, 5.327], [2.963, 7.455, 6.009], [5.166, 6.652, 10.259], [4.731, 3.863, 5.702], [7.326, 2.705, 11.944], [4.84, 5.225, 9.52], [4.02, 1.155, 5.173], [3.762, 4.09, 11.845], [0.822, 7.064, 12.311], [5.628, 9.14, 10.849], [8.201, 5.135, 7.008], [9.337, 1.757, 5.579], [6.716, 5.608, 6.439], [0.457, 1.957, 12.056], [8.079, 3.522, 7.036], [2.84, 0.066, 7.211], [6.01, 0.874, 8.201], [6.11, 4.191, 9.679], [5.057, 2.26, 5.859], [9.622, 5.495, 6.238], [10.308, 0.981, 13.214], [6.28, 0.066, 11.244], [3.342, 8.028, 7.486], [1.396, 0.926, 5.131], [5.08, 5.308, 6.427], [2.438, 9.269, 10.687], [4.814, 7.52, 14.39], [7.493, 1.018, 7.522], [2.168, 0.183, 11.424], [8.175, 4.896, 10.974], [1.676, 6.366, 6.026], [3.569, 4.616, 10.314], [8.835, 9.054, 12.42], [9.881, 3.544, 9.371], [4.261, 6.503, 5.628], [3.308, 8.173, 11.511], [0.829, 0.994, 14.461], [0.707, 5.04, 6.375], [0.114, 7.425, 10.895], [0.707, 1.94, 7.403], [7.687, 4.54, 17.95], [5.08, 1.998, 7.472], [10.146, 9.957, 12.702], [9.349, 4.386, 22.236], [2.136, 3.18, 16.357], [9.914, 3.155, 16.065], [4.097, 1.799, 23.342], [7.597, 1.8, 23.344], [4.002, 4.739, 18.102], [5.846, 5.748, 23.716], [1.121, 1.324, 16.334], [5.277, 6.113, 15.116], [5.853, 4.585, 19.985], [2.302, 5.024, 20.037], [5.876, 3.173, 18.4], [0.593, 8.522, 21.96], [9.35, 2.944, 23.766], [4.097, 8.522, 21.957], [7.207, 3.912, 14.38], [2.657, 0.043, 16.366], [4.101, 5.8, 21.758], [5.793, 9.812, 20.145], [9.387, 9.829, 20.084], [7.591, 8.521, 21.958], [9.342, 9.634, 22.243], [7.595, 5.802, 21.758], [9.342, 0.5, 23.716], [2.523, 2.136, 20.038], [9.537, 8.832, 18.24], [5.845, 9.638, 22.246], [7.602, 3.272, 21.95], [2.346, 2.941, 23.759], [0.376, 6.052, 19.634], [5.954, 7.137, 20.006], [6.92, 5.37, 16.103], [9.324, 4.727, 20.072], [0.597, 5.802, 21.756], [5.85, 4.388, 22.235], [5.846, 0.503, 23.722], [0.594, 7.045, 23.346], [5.847, 1.851, 19.981], [4.096, 7.046, 23.346], [4.092, 2.174, 18.064], [9.341, 8.19, 23.77], [4.609, 10.062, 17.954], [5.846, 8.499, 18.497], [9.094, 7.132, 19.305], [7.582, 0.657, 19.626], [0.595, 1.799, 23.34], [2.345, 5.746, 23.712], [4.099, 3.27, 21.948], [2.345, 0.499, 23.713], [0.593, 0.551, 21.757], [7.584, 9.574, 18.251], [7.542, 5.892, 19.532], [7.592, 7.046, 23.347], [0.452, 4.663, 13.913], [4.219, 5.989, 19.632], [2.345, 9.633, 22.241], [0.559, 4.835, 15.97], [4.133, 0.798, 19.661], [3.867, 7.599, 18.52], [2.425, 9.98, 19.933], [0.467, 7.053, 15.025], [9.207, 1.873, 19.85], [4.103, 0.551, 21.759], [2.345, 8.189, 23.769], [2.426, 3.443, 18.548], [8.919, 1.611, 13.691], [7.593, 0.552, 21.76], [0.597, 3.271, 21.946], [5.842, 8.193, 23.775], [2.349, 4.385, 22.235], [9.346, 5.748, 23.714], [5.848, 2.946, 23.761], [0.412, 10.292, 17.693], [9.157, 8.364, 16.348], [4.42, 2.963, 14.108], [3.919, 4.237, 15.643], [9.236, 3.119, 18.194], [4.696, 0.118, 15.918], [0.729, 2.275, 18.186], [0.894, 7.735, 18.598], [5.74, 3.802, 16.465], [8.82, 5.905, 15.439], [2.375, 5.553, 15.504], [9.167, 3.601, 13.924], [6.196, 1.158, 15.061], [0.592, 0.858, 19.735], [2.419, 9.055, 17.999], [3.058, 2.639, 11.891], [6.093, 2.34, 13.632], [1.841, 6.347, 13.71], [3.191, 7.59, 14.147], [5.409, 4.196, 12.096], [6.707, 6.796, 17.607], [5.259, 8.722, 15.349]]}, "run_times": ["melt and quench of 2 cells with the learned potential PET-MAD, 64 runs (166 atoms): 2,047 to 6,101 s each on 4 vCPUs (AMD EPYC, Intel Xeon).", "r²SCAN relaxation, 128 runs (166 atoms): 127 to 1,337 s each on 16 vCPUs (AMD EPYC, Intel Xeon).", "HSE06 single point, 4 runs (166 atoms): 655 to 1,292 s each on 16 vCPUs (AMD EPYC, Intel Xeon)."]}